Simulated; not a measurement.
{"material": "amorphous Si₆₀La₁₉Al₁₁B₁₀ oxynitride with 53% N", "family": "silicate glasses and oxynitrides", "design": {"base": "Si", "second": "Al", "second_percent": 11, "third": "La", "third_percent": 19, "fourth": "B", "fourth_percent": 10, "nitrogen": 53}, "nominal_atomic_percent": {"Al": 4.54, "B": 4.13, "La": 7.84, "N": 31.13, "O": 27.6, "Si": 24.76}, "method": "One cell of this glass, which learned potentials quenched from the melt and DFT then relaxed. One cell's values scatter about the glass's. Springs kept the hot anions from pairing. So fast a quench leaves more disorder than a real glass has, and the composition may really crystallise or unmix. VASP then calculated the cells in r²SCAN+rVV10 at one k-point, without spin. A cell counts as relaxed if no force is over 0.15 eV/Å. A learned potential proposes how the ions follow a strain or a field, and directions in which it slides are pinned. That can leave one cell's modulus a fifth too high. The moduli are Voigt's averages, an upper bound. Neighbours are counted within 1.32 times the cation's usual distance to its three nearest anions, and their means are over the cations. The mean bond length averages each kind of bond's median. The formation energy is from the elements' crystals and molecules, whose runs had their own cutoff and k-meshes, with no correction. The electrons' responses are plain r²SCAN's. The spectrum is of independent electrons on a finer mesh, with the empty bands raised by HSE06's shift. Tauc's line is fitted where α is 30,000 to 200,000 per cm, and no gap is given where it ends well below the cells' lowest transitions. The index is at 633 nm, from ε∞ in a finite field, with that spectrum's dispersion.", "check_against_measurements": {"summary": "Against measurements on dense films and bulk glasses of oxides and oxynitrides, this method's mean error, and its root-mean-square error in a change, were: density 1% low and 5% (45 cases); Young's modulus 18% low and 21% (29 cases); index 1% high and 3% (34 cases); dielectric constant κ 3% low and 37% (76 cases); Tauc gap 13% low and 23% (31 cases, and 1 with no value). Over amorphous materials of all sorts, they were 1% high and 2% for 50 bond lengths, and 1% high and 13% for 53 coordination numbers. No formation energy or thermal conductivity was compared.", "properties": {"density": {"bar": "met", "least_change_taken_as_resolved": "12%"}, "Young's modulus": {"bar": "missed, with an error in a change of 21% (23% among films), against a bar of 11% and 64% for predicting no change", "least_change_taken_as_resolved": "26%"}, "refractive index": {"bar": "missed, with an error in a change of 4.1% among films, against a bar of 3.5% and 19% for predicting no change", "least_change_taken_as_resolved": "7%"}, "dielectric constant κ": {"bar": "missed, with an error in a change of 37% (45% among films), against a bar of 15% and 90% for predicting no change", "least_change_taken_as_resolved": "45%"}, "Tauc gap": {"bar": "missed, with an error in a change of 23%, against a bar of 9% and 39% for predicting no change", "least_change_taken_as_resolved": "26%"}, "mean bond length": {"bar": "missed, with an error in a change of 2.7% among films, against a bar of 2% and 22% for predicting no change", "least_change_taken_as_resolved": "4%"}, "mean coordination number": {"bar": "missed, with an error in a change of 13% (15% among films), against a bar of 10% and 69% for predicting no change", "least_change_taken_as_resolved": "17%"}}}, "atoms_in_the_cell": {"Al": 4, "B": 4, "La": 8, "N": 30, "O": 27, "Si": 24}, "density_g_per_cm3": 3.809, "youngs_modulus_gpa": 130.184, "mean_coordination": 4.55, "mean_bond_length_angstrom": 1.971, "formation_energy_ev_per_atom": -2.083, "static_dielectric_constant": 11.504, "refractive_index": 1.944, "tauc_gap_ev": 4.673, "bulk_modulus_gpa": 96.2, "shear_modulus_gpa": 51.074, "electronic_dielectric_constant": 3.676, "hse06_gap_between_levels_at_gamma_ev": 4.304, "failures": [], "structure_from_the_learned_potential": {"cubic_cell_side_angstrom": 10.68, "positions_angstrom": {"Al": [[6.656, 2.716, 3.601], [1.812, 4.292, 8.398], [4.362, 5.503, 9.005], [6.846, 10.011, 4.047]], "B": [[1.923, 6.981, 9.116], [0.659, 2.398, 6.634], [8.682, 5.053, 3.502], [9.012, 1.502, 7.943]], "La": [[3.781, 5.138, 2.404], [7.349, 9.883, 10.089], [1.491, 10.029, 7.452], [8.27, 3.177, 0.19], [3.437, 6.874, 6.134], [3.17, 2.468, 4.871], [1.468, 0.599, 1.929], [9.249, 6.839, 8.801]], "N": [[10.15, 10.092, 6.08], [7.531, 9.28, 5.597], [10.234, 7.239, 0.536], [0.837, 10.584, 9.616], [8.034, 0.956, 6.992], [10.373, 4.579, 1.594], [8.678, 6.338, 2.749], [4.316, 4.961, 4.936], [5.904, 9.58, 8.161], [0.936, 7.979, 8.983], [8.874, 1.136, 9.338], [3.667, 0.419, 8.436], [1.331, 6.409, 2.823], [1.689, 8.731, 0.972], [6.472, 3.198, 5.578], [0.952, 1.579, 5.517], [0.865, 6.951, 5.565], [0.317, 4.246, 9.464], [6.972, 7.504, 9.442], [0.054, 8.573, 3.082], [9.94, 4.893, 4.316], [8.124, 5.537, 0.158], [4.847, 2.479, 2.963], [10.147, 2.374, 7.48], [10.626, 2.1, 0.591], [10.09, 0.485, 3.321], [2.248, 3.79, 0.894], [7.918, 9.22, 2.7], [9.91, 10.017, 0.748], [3.72, 9.502, 6.191]], "O": [[10.259, 5.138, 7.116], [3.937, 9.34, 10.572], [5.106, 4.763, 7.543], [5.326, 0.963, 6.362], [6.703, 7.215, 4.147], [2.848, 0.268, 3.85], [1.777, 3.887, 3.583], [2.811, 6.814, 10.181], [6.523, 7.318, 1.417], [8.351, 4.091, 8.61], [2.245, 5.985, 8.124], [7.041, 1.969, 1.768], [3.36, 3.873, 9.191], [5.378, 0.638, 0.32], [1.681, 3.318, 6.958], [8.761, 9.118, 8.132], [8.761, 6.787, 5.929], [6.334, 7.153, 6.73], [3.032, 1.391, 0.081], [4.926, 3.112, 0.4], [3.911, 7.306, 1.768], [4.474, 7.182, 8.328], [2.672, 8.346, 4.168], [5.142, 9.668, 3.813], [5.343, 5.565, 10.458], [7.101, 1.09, 4.411], [7.754, 4.105, 3.281]], "Si": [[9.86, 3.902, 8.177], [4.705, 10.402, 7.297], [7.381, 7.624, 5.58], [9.349, 5.956, 1.217], [3.213, 8.054, 0.579], [6.797, 1.582, 6.009], [5.923, 7.915, 8.176], [7.472, 7.539, 2.72], [5.434, 1.934, 1.465], [1.144, 7.677, 4.086], [10.178, 5.948, 5.659], [0.642, 7.606, 1.769], [9.549, 9.742, 2.518], [4.004, 0.214, 10.039], [3.358, 3.028, 10.619], [0.552, 4.844, 3.135], [8.591, 9.96, 6.731], [6.687, 6.429, 0.034], [0.625, 3.661, 0.424], [10.491, 0.52, 4.915], [10.235, 0.76, 10.316], [0.54, 9.059, 10.355], [5.421, 4.393, 6.03], [3.675, 9.687, 4.484]]}}, "structure_relaxed_by_dft": {"cubic_cell_side_angstrom": 10.673, "positions_angstrom": {"Al": [[6.648, 2.709, 3.603], [1.818, 4.288, 8.382], [4.318, 5.533, 9.005], [6.838, 10.008, 4.038]], "B": [[1.935, 6.98, 9.121], [0.654, 2.392, 6.616], [8.662, 5.045, 3.502], [8.997, 1.496, 7.949]], "La": [[3.789, 5.126, 2.41], [7.356, 9.863, 10.098], [1.482, 10.032, 7.439], [8.272, 3.168, 0.208], [3.454, 6.87, 6.136], [3.184, 2.473, 4.882], [1.476, 0.626, 1.934], [9.271, 6.825, 8.795]], "N": [[10.149, 10.093, 6.06], [7.533, 9.268, 5.583], [10.217, 7.235, 0.542], [0.853, 10.588, 9.61], [8.03, 0.953, 6.988], [10.364, 4.577, 1.586], [8.663, 6.329, 2.744], [4.311, 4.966, 4.912], [5.907, 9.589, 8.164], [0.949, 7.972, 8.993], [8.858, 1.129, 9.346], [3.659, 0.433, 8.427], [1.322, 6.401, 2.829], [1.702, 8.722, 0.975], [6.46, 3.202, 5.577], [0.953, 1.584, 5.493], [0.839, 6.948, 5.575], [0.32, 4.261, 9.455], [6.972, 7.493, 9.421], [0.065, 8.585, 3.075], [9.926, 4.881, 4.31], [8.115, 5.525, 0.147], [4.835, 2.475, 2.961], [10.155, 2.349, 7.49], [10.629, 2.107, 0.58], [10.056, 0.514, 3.307], [2.257, 3.781, 0.888], [7.914, 9.215, 2.688], [9.925, 10.019, 0.75], [3.718, 9.495, 6.196]], "O": [[10.243, 5.117, 7.112], [3.944, 9.328, 10.564], [5.065, 4.801, 7.522], [5.315, 0.969, 6.356], [6.686, 7.207, 4.136], [2.824, 0.253, 3.855], [1.767, 3.86, 3.564], [2.831, 6.802, 10.188], [6.533, 7.317, 1.399], [8.345, 4.039, 8.609], [2.272, 5.981, 8.132], [7.035, 1.951, 1.777], [3.36, 3.864, 9.179], [5.384, 0.626, 0.317], [1.688, 3.308, 6.95], [8.778, 9.094, 8.118], [8.728, 6.754, 5.936], [6.295, 7.163, 6.71], [3.045, 1.386, 0.092], [4.941, 3.101, 0.388], [3.924, 7.307, 1.793], [4.458, 7.217, 8.332], [2.664, 8.331, 4.189], [5.133, 9.659, 3.811], [5.323, 5.569, 10.451], [7.093, 1.09, 4.407], [7.729, 4.097, 3.279]], "Si": [[9.86, 3.879, 8.179], [4.703, 10.403, 7.3], [7.367, 7.615, 5.571], [9.334, 5.95, 1.213], [3.224, 8.047, 0.596], [6.795, 1.584, 6.008], [5.919, 7.924, 8.167], [7.468, 7.538, 2.713], [5.426, 1.925, 1.466], [1.129, 7.667, 4.094], [10.156, 5.93, 5.656], [0.644, 7.603, 1.766], [9.545, 9.749, 2.516], [4.007, 0.208, 10.026], [3.369, 3.024, 10.605], [0.544, 4.833, 3.127], [8.593, 9.946, 6.717], [6.682, 6.419, 0.02], [0.634, 3.666, 0.418], [10.474, 0.534, 4.896], [10.236, 0.763, 10.306], [0.563, 9.07, 10.351], [5.414, 4.404, 6.018], [3.667, 9.672, 4.49]]}}, "run_times": ["melt and quench on the learned potential PET-MAD-S 1.6 (with VASP's single points, to correct its pressure), 6 runs (97 to 102 atoms): 6,629 to 8,364 s each on 4 vCPUs (AMD EPYC).", "r²SCAN+rVV10 relaxation in VASP, 6 runs (97 to 102 atoms): 216 to 596 s each on 16 vCPUs (AMD EPYC, Intel Xeon).", "r²SCAN response to a field in VASP, 4 runs (97 to 102 atoms): 894 to 2,101 s each on 16 vCPUs (AMD EPYC, Intel Xeon).", "r²SCAN+rVV10 force constants in VASP, 4 runs (97 to 102 atoms): 785 to 806 s each on 16 vCPUs (AMD EPYC).", "r²SCAN+rVV10 elastic constants in VASP, 6 runs (97 to 102 atoms): 825 to 1,651 s each on 16 vCPUs (AMD EPYC).", "HSE06 levels in VASP, 4 runs (97 to 102 atoms): 147 to 437 s each on 16 vCPUs (AMD EPYC, Intel Xeon).", "r²SCAN optical spectrum in VASP, 4 runs (97 to 102 atoms): 871 to 1,036 s each on 16 vCPUs (AMD EPYC)."]}